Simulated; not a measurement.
{"formula": "Y4PtS3", "space_group": "Cmmm", "property": "Bader charges", "method": {"name": "r²SCAN, with Bader's analysis of the density", "program": "our DFT code", "known_error": "In our tests on over 100 crystals, our DFT code's and VASP's mean charges of an element differed by 0.01 e in the median, and by about 0.3 e at most, in perchlorates, where our DFT code's match a calculation with all the electrons."}, "notes": ["A Bader charge is not an oxidation state: in a salt it's usually smaller, and in an alloy it also counts how the atoms share the space.", "Our own script averages the atoms' charges, and gives any maximum of the density on a bond between two like atoms of a non-metal or metalloid to those atoms.", "Electrons between the atoms, as in an electride, count as an atom's unless the density has a maximum there.", "The values leave out spin–orbit coupling."], "structure": {"cell": {"a": 8.028, "b": 11.302, "c": 3.912}, "sites": [["Y", "4g", 0.2548, 0, 0], ["Y", "4j", 0, 0.25, 0.5], ["Pt", "2c", 0.5, 0, 0.5], ["S", "2d", 0, 0, 0.5], ["S", "4e", 0.25, 0.25, 0]], "relaxed_in": "r²SCAN", "starting_structure": "a calculated one from the Alexandria database"}, "values": {"mean_charges_e": {"Y": 1.79, "Pt": -2.27, "S": -1.62}, "mean_basin_volumes_Å3": {"Y": 15.2, "Pt": 33.5, "S": 27.8}}, "ground_state": {"method": "r²SCAN", "program": "our DFT code", "energy_above_hull_meV_per_atom": 37, "magnetic_order": "none"}, "run_times": {"this_property": ["Our DFT code, r²SCAN single point with Bader charges (8 atoms, 528 k-points): 20 s on 4 vCPUs (AMD EPYC)."]}}